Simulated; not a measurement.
{"formula": "Ni4In", "space_group": "I4/m", "property": "electric field gradients and quadrupole couplings", "method": {"name": "r²SCAN", "program": "our DFT code", "known_error": "In our tests on 74 crystals, none a known magnet or with a U, 83 quadrupole couplings lay typically 10% from the measured ones, but small ones can be far off, and in four salts with nearly degenerate d orbitals Fe's Mössbauer splittings were mostly 1.6 to 3 times too large."}, "notes": ["The gradients are for atoms at rest. Vzz is the tensor's principal value of largest size. A coupling is the size of eQVzz/h, for the isotope's tabulated quadrupole moment Q (Stone, IAEA, INDC(NDS)-0833, 2021).", "Spin–orbit coupling is left out, which can move the gradients at and beside In. In our tests it moved some heavy elements' by next to nothing, and Bi's in Bi₂Se₃ by over half.", "The gradient at Ni is less sure than the known error says. In our repeats of gradients over 0.3 × 10²¹ V/m² that passed our other checks, our DFT code's and VASP's sizes differed by over a quarter at 17 of 48 sites of Ni and 12 of 44 of Ir, against 4% of all others.", "The gradients are those of the magnetic state, whose order, uneven filling of the orbitals or slight distortion can give a site a gradient or an asymmetry that the structure's symmetry forbids. Where it makes a site's atoms differ, the largest is given. An NQR line leaves out the hyperfine field of that order, which would split it."], "caution": "Some of these results are doubtful; see the notes after them.", "values": {"sites": {"Ni": {"Vzz_1e21_V_per_m2": 0.68, "asymmetry": 0.6, "isotope": "61Ni", "quadrupole_coupling_size_MHz": 2.65, "highest_NQR_line_MHz": 1.4}, "In": {"Vzz_1e21_V_per_m2": 0.74, "asymmetry": 0.0, "Vzz_axis": "along c", "isotope": "115In", "quadrupole_coupling_size_MHz": 13.8, "highest_NQR_line_MHz": 2.29}}}, "structure": {"cell": {"a": 5.774, "c": 3.678}, "sites": [["Ni", "8h", 0.1868, 0.4113, 0], ["In", "2a", 0, 0, 0]], "relaxed_in": "r²SCAN", "starting_structure": "a calculated one from the Alexandria database"}, "ground_state": {"method": "r²SCAN", "program": "our DFT code", "energy_above_hull_meV_per_atom": 86, "magnetic_order": "ferromagnetic"}, "notes_on_the_results": {"notes": ["By Löwdin's projections, In's p orbital along the axis of Vzz holds 0.89 electrons, and the two across it 0.93 each on average. These counts move charge from anions to cations, so they compare only between sites with like neighbours, and to about 0.03 electron. In our tests an imbalance of under 0.2 electron followed the gradient poorly.", "At Ni, a coarser mesh of k-points may change the gradient by up to a quarter, or by 0.04 × 10²¹ V/m² where it is small.", "The remaining notes are on the crystal's structure and ground state.", "DFT often gives a metal weak moments that the real one lacks, so this one's may not be real."]}, "run_times": {"this_property": ["Our DFT code, r²SCAN single point with electric field gradients, 2 runs (5 atoms, spin-polarised): 39 s (3,072 k-points) and 79 s (6,912 k-points) on 16 vCPUs (AMD EPYC).", "Our DFT code, r²SCAN single point (5 atoms, 1,440 k-points, spin-polarised): 74 s on 4 vCPUs (AMD EPYC).", "Together these used 36 vCPU-minutes."]}}